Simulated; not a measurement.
{"formula": "La3WO7", "space_group": "P2_1/m", "property": "magnetic ordering temperature, exchange couplings and magnons", "method": {"name": "r²SCAN linear response, with a classical Monte Carlo", "program": "The DFT code and UppASD 6.0.2", "known_error": "On insulators it came within a fifth of the measured ordering temperature for 10 of 16 in our first test, but within a quarter for only 3 of 11 in a second, where it gave 0.5 to 5 times the measured one."}, "notes": ["The spins are turned slightly, with all the electrons free to relax, and the energy is mapped on E = −Σ J e·e over pairs of unit vectors, so a positive J favours parallel spins.", "The magnons are from linear spin-wave theory without anisotropy.", "The response is on a k-mesh of 90 points, with 232 empty bands and a smearing of 0.05 eV.", "The response leaves out the U with which the crystal was relaxed.", "The Curie–Weiss temperature is much rougher than an ordering temperature, and can have the wrong sign where couplings compete.", "A coupling's neighbours are the number of such pairs that an atom of its first site has, on average.", "With the same couplings, quantum spins S would have mean-field and Curie–Weiss temperatures (S + 1)/S times as large as these classical ones.", "The values leave out spin–orbit coupling.", "The remaining notes are on the crystal's structure and ground state.", "The gap in r²SCAN+U may be too narrow, but a U on Mo or W can also open a gap in a crystal that is really a metal.", "The magnetic orders were compared without spin–orbit coupling, which is strong on W, and can change which is lowest.", "r²SCAN+U can choose the wrong magnetic order, or give one to a crystal that really has none.", "A U can give moments to a compound with one d electron that really has none, as it does the metal SrVO₃, and VO₂, whose ions really pair.", "With a U, an order of the d orbitals can distort a crystal far more than it really does."], "caution": "Some of these results are doubtful; see the notes after them.", "values": {"neel_temperature_K": null, "mean_field_temperature_K": 321, "curie_weiss_temperature_K": -256, "model_keeps_the_order": true, "magnon_bandwidth_meV": 286, "fastest_magnon_speed_km_per_s": 170, "slowest_magnon_speed_km_per_s": 8.2, "mean_spins_with_what_they_induce_μB": {"W": 0.64}, "chief_couplings": [{"pair": "W–W", "distance_Å": 3.89, "neighbours": 2, "spins": "opposed", "J_meV": -37.0}, {"pair": "W–W", "distance_Å": 6.67, "neighbours": 2, "spins": "parallel", "J_meV": 0.06}, {"pair": "W–W", "distance_Å": 6.78, "neighbours": 2, "spins": "parallel", "J_meV": 0.13}, {"pair": "W–W", "distance_Å": 7.77, "neighbours": 2, "spins": "parallel", "J_meV": 4.2}]}, "structure": {"cell": {"a": 6.674, "b": 7.773, "c": 6.779, "beta": 111.59}, "sites": [["La", "2a", 0, 0, 0], ["La", "2e", 0.0828, 0.25, 0.5278], ["La", "2e", 0.5269, 0.25, 0.0772], ["W", "2d", 0.5, 0, 0.5], ["O", "2e", 0.1501, 0.25, 0.8885], ["O", "2e", 0.4281, 0.25, 0.4345], ["O", "2e", 0.9023, 0.25, 0.1631], ["O", "4f", 0.2007, 0.538, 0.4503], ["O", "4f", 0.4269, 0.5329, 0.1839]], "relaxed_in": "r²SCAN+U (U = 3 eV on W)", "starting_structure": "a calculated one from the Alexandria database"}, "ground_state": {"method": "r²SCAN+U", "program": "dft", "energy_above_hull_meV_per_atom": 10, "magnetic_order": "antiferromagnetic"}, "notes_on_the_results": {"notes": ["In this calculation it is an insulator. That is judged on a k-mesh, between whose points so narrow a gap may close.", "All of one atom's couplings add up to: W +82.9 meV. In such a sum each counts as positive where it favours this order. The model fades them out between 7 and 14 Å, and each sum is of the faded ones, though the chief couplings are given whole. In the model, parallel spins lie 75 meV per spin above this order, with the structure held.", "In the model this order is stable against every small turn, so no spiral, canting or other order lies lower.", "In a classical Monte Carlo (UppASD) it orders at 37 K, against 321 K in mean field. Its couplings of over a twentieth of the strongest join the spins only into chains. The Monte Carlo's figure then rests on what little holds the order together, and on the shape of the sample that was simulated, so it isn't given as a value. Whether and where the real crystal orders would also depend on quantum fluctuations and on the anisotropy, which is left out.", "The remaining notes are on the crystal's structure and ground state.", "The crystal's relaxation began in space group Cmcm with 22 atoms in the primitive cell, and didn't keep that symmetry.", "The lowest calculated mixture of competing phases rests on the fitted energy of W, with which that metal's compounds are usually off by 0.1 eV for each of its atoms, and seldom by over 0.3. Alloys and other metal-rich compounds of W are left out in r²SCAN+U, and one of them might lower the mixture."]}, "run_times": {"this_property": ["r²SCAN single point (22 atoms, 48 k-points, spin-polarised, light settings): 26 s on 16 vCPUs (AMD EPYC).", "r²SCAN single point with exchange couplings (22 atoms, 90 k-points, spin-polarised): 9.6 min on 16 vCPUs (AMD EPYC).", "UppASD, classical Heisenberg Monte Carlo temperature scan with the model's ground state and spin waves (2 spins and 78 couplings per cell, supercells of some thousands of spins): 20 s on 16 vCPUs (AMD EPYC).", "Together these used 2.8 vCPU-hours."]}}